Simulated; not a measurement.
{"formula": "Fe2MnSi", "space_group": "Fm-3m", "property": "relaxed structure and ground state", "method": {"name": "RPBE", "program": "dft", "in_general": "The crystal is relaxed with density functional theory in a plane-wave PAW code, using RPBE, a GGA functional, with spin. DFT starts from a learned potential's guess (PET-MAD or PET-OMat) where that lies near the starting structure, and from the starting structure too where the guess goes far. A few collinear magnetic orders are tried wherever a moment survives, and the relaxation keeps the starting symmetry unless such an order lowers it. All this is at 0 K, for perfectly ordered crystals, without zero-point energy, spin–orbit coupling, a Hubbard U or long-range dispersion forces."}, "values": {"volume_Å3_per_atom": 11.17, "density_g_per_cm3": 7.23, "formation_energy_eV_per_atom": -0.304, "band_gap_eV": 0.0, "magnetic_order": "antiferromagnetic", "net_spin_moment_μB_per_formula_unit": 0.0, "largest_atomic_spin_moment_μB": 2.53}, "structure": {"cell": {"a": 5.633}, "sites": [["Fe", "8c", 0.25, 0.25, 0.25], ["Mn", "4a", 0, 0, 0], ["Si", "4b", 0.5, 0.5, 0.5]], "relaxed_in": "RPBE", "starting_structure": "a calculated one from the Materials Project", "before_relaxation": {"space_group": "Fm-3m", "cell": {"a": 5.547}, "sites": [["Fe", "8c", 0.25, 0.25, 0.25], ["Mn", "4a", 0, 0, 0], ["Si", "4b", 0.5, 0.5, 0.5]]}}, "notes_on_the_results": {"notes": ["Relaxed Fe₂MnSi: space group Fm-3m, 4 atoms in the primitive cell, 11.17 Å³ per atom, 7.23 g/cm³", "Neighbours: Fe has 4 Mn at 2.44 Å, 4 Si at 2.44 Å and 6 Fe at 2.82 Å. Mn has 8 Fe at 2.44 Å and 6 Si at 2.82 Å. Si has 8 Fe at 2.44 Å and 6 Mn at 2.82 Å. The shortest Mn–Mn distance is 3.98 Å and Si–Si 3.98 Å.", "Formation energy: −0.304 eV per atom, from ferromagnetic bcc Fe (space group Im-3m), α-Mn (space group I-43m, taken as ferrimagnetic, unlike the real metal) and Si (space group Fd-3m).", "Magnetism: antiferromagnetic, with no net moment. Spins are opposed in 1/4 of the Fe–Mn pairs at 2.44 Å and in half of the Fe–Fe pairs at 2.82 Å. The moments within atomic spheres, whose radii are about 0.4 of each atom's shortest bond and so grow with it, are Fe ±0.62, Mn ±2.53 μB.", "This is the lowest state found from 13 collinear starts. On the structure relaxed from parallel spins, rougher runs with fewer k-points give the states these energies in meV per Fe or Mn atom, by the share of Mn–Mn pairs that are opposed: this order (half at 3.98 Å), −10.6; parallel, 0; 2/3 at 3.98 Å, +22; no moments, +338. With each relaxed and with the full k-points, this state lies 14.5 meV per Fe or Mn atom below parallel spins.", "This order strains the crystal by up to 0.2% and shifts atoms by up to 0.03 Å, which is averaged out in the structure above.", "Band gap (RPBE): none, so it is a metal. The density of states at the Fermi level, averaged over about 0.1 eV, is 0.76 per eV per atom."]}, "run_times": {"this_calculation": ["RPBE single point, 17 runs: from 4 s (4 atoms, 6×6×6 k-mesh, spin-polarised) to 24 s (8 atoms, 512 k-points, spin-polarised, light settings) on 4 vCPUs (Intel Xeon), summing to 2.4 min.", "RPBE single point (8 atoms, 2,916 k-points, spin-polarised): 7 s on 16 vCPUs (AMD EPYC).", "RPBE relaxation, 2 runs (4 atoms, spin-polarised): 7 s (1,024 k-points, 6 steps) and 10 s (17×17×17 k-mesh, 2 steps) on 4 vCPUs (Intel Xeon).", "RPBE relaxation, 4 runs (spin-polarised): from 5 s (8 atoms, 500 k-points, 5 steps) to 6 s (4 atoms, 18×18×18 k-mesh, 3 steps) on 16 vCPUs (AMD EPYC), summing to 23 s.", "RPBE single point, 2 runs (spin-polarised, light settings): 20 s (4 atoms, 9×9×9 k-mesh) and 21 s (8 atoms, 512 k-points) on 4 vCPUs (Intel Xeon).", "RPBE single point with band energies (8 atoms, 1,323 k-points, bands at 266 k-points, spin-polarised): 11 s on 16 vCPUs (Intel Xeon).", "Together these used 24 vCPU-minutes."]}}